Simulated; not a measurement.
{"formula": "ScMgZrIr", "space_group": "F-43m", "property": "Mössbauer parameters", "of": {"nucleus": "193Ir"}, "method": {"name": "r²SCAN", "program": "dft", "known_error": "In our tests its isomer shifts missed 7 measured ones by 0.12 mm/s on average, of a range of 2.5, but none was in an alloy."}, "notes": ["The parameters are for atoms at rest. They are calculated with harder PAW data than usual. Velocities are for the γ ray of 73 keV.", "The isomer shift is against Ir metal, from the density at the nucleus by a straight line that is fitted to the measured shifts of 7 sites. So few sites make the known error itself unsure, and five of them are complex ions, which we calculated in salts of our own choice.", "The values leave out spin–orbit coupling."], "caution": "The crystal's structure or ground state is in some doubt; see the notes after the results.", "values": {"sites": {"Ir": {"isomer_shift_mm_per_s": 1.48, "quadrupole_splitting_mm_per_s": 0}}}, "structure": {"cell": {"a": 6.701}, "sites": [["Sc", "4a", 0, 0, 0], ["Mg", "4c", 0.25, 0.25, 0.25], ["Zr", "4b", 0.5, 0.5, 0.5], ["Ir", "4d", 0.75, 0.75, 0.75]], "relaxed_in": "r²SCAN", "starting_structure": "a calculated one from the Open Quantum Materials Database"}, "ground_state": {"method": "r²SCAN", "program": "dft", "energy_above_hull_meV_per_atom": 95, "magnetic_order": "none"}, "notes_on_the_results": {"notes": ["By Löwdin's projections, Ir's d orbitals hold 8.01 electrons. These counts move charge from anions to cations, so they compare only between sites with like neighbours, and to about 0.03 electron.", "The remaining notes are on the crystal's structure and ground state.", "The ground state's bands, in r²SCAN, touch or overlap only slightly, and that functional can close a real gap."]}, "run_times": {"this_property": ["r²SCAN single point with electric field gradients, 2 runs (4 atoms, 800 eV cutoff): 57 s (17×17×17 k-mesh) and 2.3 min (24×24×24 k-mesh) on 4 vCPUs (Intel Xeon).", "r²SCAN single point (4 atoms, 14×14×14 k-mesh): 20 s on 4 vCPUs (Intel Xeon).", "Together these used 14 vCPU-minutes."]}}